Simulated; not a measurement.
{"formula": "Y3GaS6", "space_group": "Cmc2_1", "property": "point defect", "of": {"defect": "S on Ga's site"}, "method": {"name": "r²SCAN supercell at one k-point, searched from several starting structures in PBEsol, corrected for its size, and set against HSE06's band edges", "program": "VASP 6.6.1, with our DFT code for the band edges and the permittivity, and pydefect 0.10.1 for the correction", "known_error": "This sort of defect wasn't checked systematically, but donors' levels deeper than 0.1 eV were 0.4 eV from measured ones on average, and anion vacancies' 0.6 eV, and localised holes were up to 0.8 eV too deep; formation energies were 0.5 eV off for Schottky and Frenkel pairs, nearly all in halides, and a like calculation of neutral oxygen vacancies was 0.8 eV off."}, "notes": ["Charges from +3 to −3 were calculated, in a supercell of 60 atoms whose images lie 10.7 Å apart. There, at one mean-value k-point, away from Γ, VASP relaxed 28 defect structures with PBEsol, and then, with r²SCAN, the best at each charge that the defect held. A relaxation stops, often at its first step in the second functional, once it is predicted to gain under 4 meV more in the first or 8 meV in the second, and that gain is counted. One that runs out of steps may have up to 50 meV left. The size correction (after Kumagai and Oba) uses a static permittivity of 12.3 to 13.3 by axis.", "The remaining notes are on the crystal's structure and ground state.", "The gap in r²SCAN is typically 20 to 30% too narrow, by our tests."], "caution": "Some of these results are doubtful; see the notes after them.", "structure": {"cell": {"a": 10.694, "b": 13.287, "c": 6.451}, "sites": [["Y", "4a", 0, 0.0984, 0], ["Y", "8b", 0.185, 0.4002, 0.0875], ["Ga", "4a", 0, 0.2996, 0.6251], ["S", "4a", 0, 0.2832, 0.2758], ["S", "4a", 0, 0.459, 0.7691], ["S", "8b", 0.1626, 0.03, 0.2928], ["S", "8b", 0.1647, 0.2331, 0.8025]], "relaxed_in": "r²SCAN", "starting_structure": "a calculated one from the Materials Project"}, "values": {"host_band_gap_eV": 3.1, "stable_charges": [3, 2, 1, 0, -1, -3], "transition_levels": [{"charges": "+3/+2", "above_valence_band_eV": 0.01, "below_conduction_band_eV": 3.08}, {"charges": "+2/+1", "above_valence_band_eV": 0.27, "below_conduction_band_eV": 2.83}, {"charges": "+1/0", "above_valence_band_eV": null, "below_conduction_band_eV": null}, {"charges": "0/-1", "above_valence_band_eV": 1.06, "below_conduction_band_eV": 2.03, "kind": "hole localised at the defect"}, {"charges": "-1/-3", "above_valence_band_eV": 1.98, "below_conduction_band_eV": 1.12}], "formation_energy_with_fermi_level_at_valence_band_top_eV": {"+3": 0.74, "+2": 0.76, "+1": 1.03, "0": 1.81, "-1": 2.88, "-2": 5.09, "-3": 6.83}, "formation_energy_with_fermi_level_in_mid_gap_eV": 1.33, "growth_for_these_energies": {"favours_the_defect": "most", "chemical_potentials_from_elements_at_0_K_eV": {"S": 0.0, "Ga": -2.11}, "in_equilibrium_with": ["elemental S", "solid Y₂S₃ (structure by analogy)"]}, "opposite_growth": {"chemical_potentials_from_elements_at_0_K_eV": {"S": -1.1, "Ga": -0.45}, "in_equilibrium_with": ["solid Y₂S₃ (structure by analogy)", "solid GaS from the Materials Project"], "adds_to_formation_energy_eV": 2.76}, "unpaired_electrons": {"+3": 0, "+2": 1, "+1": 0, "0": 1, "-1": 0, "-3": 0}, "capture_of_a_carrier": {"charge_before": -3, "captures": "hole", "zero_phonon_line_eV": 1.74, "relaxation_energy_eV": 0.45, "mean_phonon_energy_meV": 23, "huang_rhys_factor": 19.7, "classical_barrier_to_nonradiative_capture_eV": 0.92, "emission_peak_if_radiative_eV": 1.29, "emission_width_at_300_K_eV": 0.37}}, "ground_state": {"method": "r²SCAN", "program": "our DFT code", "energy_above_hull_meV_per_atom": 0, "magnetic_order": "none"}, "notes_on_the_results": {"notes": ["Aligned by the mean electrostatic potential, HSE06's valence-band top lies 0.39 eV below r²SCAN's, and its conduction-band bottom 0.19 eV above r²SCAN's, whose gap is 2.52 eV with the supercell's settings. Unless it is said below, a deep level stays put while those edges move, so its depth changes by that edge's shift.", "The level (+1/0) isn't settled, since if the localised hole comes out too deep, it comes out too near the valence band. The crossing (+1/−1) doesn't depend on that, and lies 0.92 eV above the valence-band top. At the level (0/−1) the hole is localised on a pair of S that were 2.92 Å apart. Its energy is taken from the orbital that it empties, in the distorted cell with that orbital filled, since r²SCAN would spread it out, and moves with the valence-band top from r²SCAN to HSE06. In our tests holes that spread this far over their neighbours came out 0.2 to 0.3 eV too deep in a cell of the usual size. The level (−1/−3) takes more than one electron at once (negative U), and there the charge −2 lies 0.24 eV higher.", "At a charge of +3, it has 4 S at 1.96 to 2.11 Å, where Ga had 4 S at 2.26 to 2.31 Å. At a charge of +2, with one unpaired electron and 52% of the atoms' spin on one S, it has 3 S at 2.06 Å, where Ga had 4 S at 2.26 to 2.31 Å (of which 1 S is now 2.67 Å away). At a charge of +1, it has 3 S at 2.07 to 2.15 Å, where Ga had 4 S at 2.26 to 2.31 Å (of which 1 S is now 2.92 Å away), and lies 0.3 Å off the site. At a charge of −1, it has 2 S at 2.09 Å, where Ga had 4 S at 2.26 to 2.31 Å (of which 2 S are now 2.92 to 3.41 Å away), and lies 1.1 Å off the site. At a charge of −3, it has 1 S at 2.07 Å, where Ga had 4 S at 2.26 to 2.31 Å (of which 3 S are now 3.02 to 3.64 Å away), and lies 1.5 Å off the site, and one S atom has moved 0.8 Å away from the defect's site. At a charge of 0 the defect has the localised hole. It is shared by two S, which close from 2.92 to 2.71 Å and hold 28% and 24% of its orbital.", "At a charge of −3 the defect can capture a hole from the valence-band top, which frees 1.74 eV. The atoms then move, by 2.7 amu^½ Å in mass-weighted distance, and give 0.45 eV to phonons, so the emission peaks at 1.29 eV. Of that relaxation, 0.15 eV is the correction for the cell's size, mostly for the ions' polarisation beyond it. The motion and its forces are only those within the cell. By the forces that set off that motion, the phonons' mean energy is 23 meV, and so the Huang–Rhys factor is 20. That makes the band 0.24 eV wide at half its height in the cold, and 0.37 eV at 300 K. The two states' parabolas cross 0.92 eV up, which is the classical barrier to capture without light. Any error in HSE06's gap passes into these energies. This capture is at the level (−2/−3), 1.74 eV above the valence-band top and 1.35 eV below the conduction-band bottom. That isn't among the levels above, since the state at a charge of −2 misses being stable by 0.24 eV where it comes nearest. In that state, with one unpaired electron and 70% of the atoms' spin on two S, it has 1 S at 2.04 Å, where Ga had 4 S at 2.26 to 2.31 Å (of which 3 S are now 2.93 to 3.51 Å away), and lies 1.3 Å off the site. Stiff modes rule the phonons' mean energy, so the Huang–Rhys factor is a lower bound. The hole is taken from its band's edge, though by this method it first traps itself in this crystal, by perhaps 0.28 eV, which would lower the zero-phonon line by as much. In our tests in GaN, this method's emission peaks were 0.15 to 0.9 eV too low.", "That near the valence-band top, and at so high a charge, (+3/+2) and (+2/+1) may not lie in the gap at all, given the error of the correction for the cell's size.", "By this method a hole also traps itself in the perfect crystal, by perhaps 0.28 eV, so no more than the rest of its depth binds it to the defect.", "These numbers aren't settled, and are only for information. Counted from the valence-band top, the runs put the level (+1/0) at 0.79 eV.", "With the Fermi level less than 0.82 eV below the conduction-band bottom its energy is below zero, so it would form until it had pushed the Fermi level back.", "The level (+3/+2) lies inside r²SCAN's own valence band, and would leave the gap if it moved with that edge to HSE06's. The level (+2/+1) lies inside r²SCAN's own valence band, and would leave the gap if it moved with that edge to HSE06's. By this method, the last hole at a charge of +3 and +2 is bound hardly more deeply, if at all, than one that traps itself in the perfect crystal, which gains perhaps 0.28 eV with its self-interaction avoided. So it may belong or pass to the host, and those charges may not be stable. The charge 0 is stable by only 0.14 eV, which is within this method's error, so it may not be stable at all. Only the nearest neighbours are listed, so longer bonds may be left out. HSE06 often makes so wide a gap too narrow, by a few tenths of an eV or, in the widest, by over 2 eV, so levels may lie further from one edge or both than is given, and one just inside the true gap may be missed. The edges' error also passes into the formation energies of charged states, and of those with a shallow or localised carrier."]}, "run_times": {"this_property": ["Our DFT code, r²SCAN single point (20 atoms, 24 k-points): 18 s on 4 vCPUs (AMD EPYC).", "Our DFT code, HSE06 single point with band energies (20 atoms, 36 k-points, bands at 3 k-points): 2.4 min on 32 vCPUs (AMD EPYC).", "Our DFT code, r²SCAN single point with band energies (20 atoms, 54 k-points, bands at 4 k-points): 39 s on 4 vCPUs (AMD EPYC).", "Our DFT code, r²SCAN DFPT Γ-point phonons, permittivity and Born charges with their ground state (20 atoms, 48 k-points, further k-points of its own for the field's response): 91 s on 16 vCPUs (AMD EPYC).", "pydefect, finite-size charge corrections, 41 runs: 2 to 4 s each on 4 vCPUs, summing to 95 s.", "Its runs, timed or not, include those on the perfect crystal, and any on an element, but not those behind its hull of competing phases."]}}